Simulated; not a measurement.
{"formula": "La3PdGa5O14", "space_group": "P321", "property": "large polarons", "method": {"name": "r²SCAN, by Fröhlich's model and Feynman's solution of it, from the band masses, the Born charges and the vibrations at Γ", "program": "dft", "known_error": "In our tests on six simple semiconductors and halides, the electrons' coupling lay within 20% of the value that follows from measurements in five (listed by Devreese, arXiv:cond-mat/0004497) and was half of it in CuCl (whose measured phonon we took from memory), and holes, edges of d or f bands and compounds of Pb, Bi or Po weren't tested."}, "notes": ["Masses are in electron masses, at the polar phonons' energy from each band edge, and α is the Fröhlich coupling. The model leaves out short-range forces, which can trap a carrier whatever its α.", "Here k is in the reciprocal vectors of the cell that is given.", "The remaining notes are on the crystal's structure and ground state.", "In our tests on compounds of Rh, Ir, Pd, Pt or Au with oxygen or a halogen, the gap in r²SCAN was typically 30 to 50% narrower than HSE06's, which may itself be too wide."], "caution": "Some of these results are doubtful; see the notes after them.", "structure": {"cell": {"a": 8.23, "c": 5.162}, "sites": [["La", "3e", 0.4221, 0, 0], ["Pd", "1a", 0, 0, 0], ["Ga", "2d", "1/3", "2/3", 0.4696], ["Ga", "3f", 0.7586, 0, 0.5], ["O", "2d", "1/3", "2/3", 0.8193], ["O", "6g", 0.0814, 0.2206, 0.7615], ["O", "6g", 0.1475, 0.6905, 0.305]], "relaxed_in": "r²SCAN", "starting_structure": "a guess, made by putting other elements into another crystal's structure, and relaxing or resizing it with learned potentials"}, "values": {"electron_frohlich_coupling": null, "electron_polaron_binding_meV": null, "electron_polaron_mass_m_e": null, "hole_frohlich_coupling": null, "hole_polaron_binding_meV": null, "hole_polaron_mass_m_e": null, "mean_longitudinal_polar_phonon_meV": null}, "ground_state": {"method": "r²SCAN", "program": "dft", "energy_above_hull_meV_per_atom": 0, "magnetic_order": "none"}, "notes_on_the_results": {"notes": ["A polar vibration is so soft that the coupling depends on small errors in the forces. The lowest polar one lies at 5i cm⁻¹, and its kinetic energy is 66% O and 26% La. Adding (2.5 meV)² to the square of each vibration's energy changes the coupling by more than our limit of 8%.", "ε∞ is 4.25 and ε₀ is too large to be sure of, and 1/ε∞ − 1/ε₀, as a mean over directions, is 0.232. The longitudinal polar modes that screen most lie between 3 and 91 meV. One mean stands for them only roughly. Of all this, only ε∞ counts as a value.", "Electrons, at a point near k = (0.29, 0.35, 0.28): the conductivity mass is 4.3, and α uses ⟨√m⟩² = 6.9. Summed over the polar modes, α is 17.90, and with a mean phonon of 24 meV the length √(ħ/2mω) is 4.8 Å. The polaron is bound by 888 meV, and its mass is 35000. With the band's anisotropy, the coupling is taken to add to the polaron's mass as α = 25.76 would in a round band. By direction and band, the masses run from about 2.0 to 26 or more, so one mass stands for them only roughly. The polaron's binding and mass are unsure, since so strongly coupled a carrier may well trap itself and hop, which a large polaron's model doesn't describe. None of these numbers for the electrons counts as a value, since they rest on that soft vibration.", "Holes, at Γ: the conductivity mass is 4.8, and α uses ⟨√m⟩² = 4.6, over 2 bands. Summed over the polar modes, α is 14.83, and with a mean phonon of 24 meV the length √(ħ/2mω) is 5.9 Å. The polaron is bound by 624 meV, and its mass is 6700. With the band's anisotropy, the coupling is taken to add to the polaron's mass as α = 16.99 would in a round band. The bands' mixing, which is left out, would make the polaron heavier. By direction and band, the masses run from about 2.2 to 14 or more, so one mass stands for them only roughly. The polaron's binding and mass are unsure, since so strongly coupled a carrier may well trap itself and hop, which a large polaron's model doesn't describe. None of these numbers for the holes counts as a value, since they rest on that soft vibration, and since in r²SCAN another valley at H, or a flat stretch of the band, lies within 0.05 eV of their edge, and the model leaves that out.", "The lowest vibration at Γ, at 5i cm⁻¹, is too near zero to tell whether the crystal would distort."]}, "run_times": {"this_property": ["r²SCAN DFPT Γ-point phonons, permittivity and Born charges with their ground state (23 atoms, 72 k-points, further k-points of its own for the field's response): 82 s on 16 vCPUs (AMD EPYC).", "r²SCAN single point with band energies, 4 runs (23 atoms, 36 k-points): from 10 s (bands at 56 k-points) to 77 s (bands at 393 k-points) on 16 vCPUs (AMD EPYC), summing to 2.0 min.", "r²SCAN single point with band energies, 2 runs (23 atoms, 36 k-points): 14 s (bands at 1 k-point) and 24 s (bands at 20 k-points) on 4 vCPUs (AMD EPYC).", "Together these used 57 vCPU-minutes."]}}